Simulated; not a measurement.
{"formula": "C12H8MnN2Se3Sn", "space_group": "P-1", "property": "refractive index and optical absorption", "method": {"name": "r²SCAN+rVV10 by independent particles, moved to HSE06's gap, without excitons, local fields, phonons or spin–orbit coupling", "program": "dft", "known_error": "We have no test on magnets, and in our tests on 54 other crystals with direct gaps over 1.2 eV, it missed the refractive index measured below the gap by 3% on average."}, "notes": ["In a magnet one shift for all transitions is crude, and those within an ion's own shell, which colour many such crystals, are missing. Local fields would lower the index and the absorption most for light polarised perpendicular to its chains.", "The onsets share the error of HSE06's gap. In our tests on eight chalcogenides of divalent manganese, HSE06 missed the measured gap by 0.3 eV on average, and was about 1 eV too narrow in the one oxide.", "Coordinates of k are in the reciprocal axes of the conventional cell.", "The remaining notes are on the crystal's structure and ground state.", "Without a U, the gap in r²SCAN+rVV10 of a compound with moments on an open d shell can be several times too narrow.", "r²SCAN+rVV10 can choose the wrong magnetic order, or give one to a crystal that really has none."], "values": {"refractive_index_at_long_wavelengths": 2.05, "electronic_permittivity": 4.22, "refractive_index_at_589_nm": 2.19, "refractive_index_at_589_nm_by_polarisation": {"at 45° from b": 1.93, "at 42° from a": 2.25, "at 36° from c": 2.37}, "birefringence_at_long_wavelengths": 0.35, "birefringence_at_589_nm": 0.439, "abbe_number": null, "onset_of_direct_absorption_at_1_per_μm_eV": 2.34, "onset_above_band_gap_eV": 0.01, "onset_of_direct_absorption_at_10_per_μm_eV": 3.68, "direct_absorption_at_589_nm_per_μm": 0, "efficiency_of_an_ideal_solar_cell_0.5_μm_thick_by_direct_absorption_percent": 12.8}, "structure": {"cell": {"a": 9.719, "b": 10.041, "c": 10.085, "alpha": 117.22, "beta": 112, "gamma": 96.56}, "sites": [["N", "2i", 0.0287, 0.1584, 0.4112], ["N", "2i", 0.1837, 0.3298, 0.7548], ["H", "2i", 0.0892, 0.1276, 0.9953], ["H", "2i", 0.1106, 0.7818, 0.1479], ["H", "2i", 0.1325, 0.8823, 0.8168], ["H", "2i", 0.2277, 0.5197, 0.9843], ["H", "2i", 0.3209, 0.8325, 0.4197], ["H", "2i", 0.4349, 0.4569, 0.1587], ["H", "2i", 0.4633, 0.9894, 0.7345], ["H", "2i", 0.5038, 0.2197, 1.0116], ["Mn", "2i", 0.0156, 0.3878, 0.5866], ["Sn", "2i", 0.3174, 0.5206, 0.458], ["C", "2i", 0.0216, 0.0621, 0.8576], ["C", "2i", 0.0472, 0.9255, 0.7581], ["C", "2i", 0.0888, 0.8879, 0.2218], ["C", "2i", 0.1369, 0.1092, 0.4905], ["C", "2i", 0.1729, 0.9746, 0.4005], ["C", "2i", 0.2198, 0.2008, 0.6728], ["C", "2i", 0.2601, 0.4171, 0.9235], ["C", "2i", 0.2934, 0.9342, 0.4923], ["C", "2i", 0.3363, 0.1558, 0.76], ["C", "2i", 0.372, 0.0212, 0.6655], ["C", "2i", 0.3757, 0.3806, 0.0208], ["C", "2i", 0.4136, 0.2496, 0.939], ["Se", "2i", 0.0949, 0.4828, 0.2047], ["Se", "2i", 0.2272, 0.6357, 0.6779], ["Se", "2i", 0.4107, 0.2844, 0.4298]], "relaxed_in": "r²SCAN+rVV10", "starting_structure": "a measured one from the Crystallography Open Database"}, "ground_state": {"method": "r²SCAN+rVV10", "program": "dft", "energy_above_hull_meV_per_atom": 157, "magnetic_order": "antiferromagnetic"}, "notes_on_the_results": {"notes": ["Every transition is moved up by 1.06 eV, which makes the least direct gap 2.34 eV, as in HSE06. That is also its band gap, to within 0.02 eV.", "The transition across r²SCAN+rVV10's least direct gap, at the zone-boundary point k = (0, 0.5, 0), is weak: its Kane energy 2|p|²/m is 0.04 eV, as a mean over polarisations. The first transition at that point whose mean Kane energy is 1 eV or more lies 2.28 eV higher.", "Some polarisation reaches 1 per μm at 2.34 eV, and at 2.96 eV all of them do, a spread of 0.62 eV. The first polarisation lies at 19° from c and the last at 48° from a, 81° apart. In between, the strongest absorption falls back to 0.96 per μm, at 2.50 eV.", "Up to 9 eV, the mean ε₂, smoothed by 0.1 eV, has peaks of 6.4 at 4.8 eV, 4.8 at 6.6 eV and 3.8 at 8.5 eV.", "The mean index rises by 0.0450 from 656 to 486 nm, for an Abbe number of 26.5, which doesn't count, since the crystal absorbs at or near those wavelengths.", "Sunlight (AM1.5G) offers 8.6 mA/cm² above the band gap of 2.33 eV, of which a film 500 nm thick on a mirror, with no reflection at its front, absorbs 6.9. With only the radiative loss of a perfect absorber with that gap, a film's efficiency would be 12.8%."]}, "run_times": {"this_property": ["HSE06 single point with band energies (54 atoms, 12 k-points, bands at 6 k-points, spin-polarised): 95 s on 32 vCPUs (AMD EPYC).", "r²SCAN+rVV10 single point with independent-particle optics (54 atoms, 4×4×4 k-mesh, 315 bands, k·p interpolation between the k-points, spin-polarised): 8.0 min on 16 vCPUs (AMD EPYC).", "r²SCAN+rVV10 single point with independent-particle optics (54 atoms, 4×4×4 k-mesh, 1 k-point for the optics, 79 empty bands, spin-polarised): 7.1 min on 16 vCPUs (AMD EPYC).", "Together these used 4.9 vCPU-hours."]}}